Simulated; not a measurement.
{"formula": "RbHgAsCl6", "space_group": "P312", "property": "electric field gradients and quadrupole couplings", "method": {"name": "r²SCAN+rVV10", "program": "dft", "known_error": "These runs use's own PAW data, which differ from the ground state's."}, "notes": ["The gradients are for atoms at rest. Vzz is the tensor's principal value of largest size. A coupling is the size of eQVzz/h, for the isotope's tabulated quadrupole moment Q (Stone, IAEA, INDC(NDS)-0833, 2021).", "Spin–orbit coupling is left out, which can move the gradients at and beside Hg. In our tests it moved some heavy elements' by next to nothing, and Bi's in Bi₂Se₃ by over half.", "We haven't compared a gradient at Hg with measurement, so the known error doesn't cover it.", "The remaining notes are on the crystal's structure and ground state.", "The gap of a halide in r²SCAN+rVV10 is typically 25 to 35% too narrow, by our tests."], "caution": "Some of these results are doubtful; see the notes after them.", "structure": {"cell": {"a": 6.731, "c": 7.035}, "sites": [["Rb", "1a", 0, 0, 0], ["Hg", "1d", "1/3", "2/3", 0.5], ["As", "1f", "2/3", "1/3", 0.5], ["Cl", "6l", 0.3811, 0.0184, 0.2898]], "relaxed_in": "r²SCAN+rVV10", "starting_structure": "a calculated one from the Alexandria database"}, "values": {"sites": {"Rb": {"Vzz_1e21_V_per_m2": -2.02, "asymmetry": 0.0, "isotope": "87Rb", "quadrupole_coupling_size_MHz": 6.52, "highest_NQR_line_MHz": 3.26}, "Hg": {"Vzz_1e21_V_per_m2": 2.84, "asymmetry": 0.0, "Vzz_axis": "along c", "isotope": "201Hg", "quadrupole_coupling_size_MHz": 26.6, "highest_NQR_line_MHz": 13.3}, "As": {"Vzz_1e21_V_per_m2": 0.113, "asymmetry": 0.0, "isotope": "75As", "quadrupole_coupling_size_MHz": 0.853, "highest_NQR_line_MHz": 0.427}, "Cl": {"Vzz_1e21_V_per_m2": -11.5, "asymmetry": 0.87, "isotope": "35Cl", "quadrupole_coupling_size_MHz": 22.7, "highest_NQR_line_MHz": 12.7}}}, "ground_state": {"method": "r²SCAN+rVV10", "program": "dft", "energy_above_hull_meV_per_atom": 86, "magnetic_order": "none"}, "notes_on_the_results": {"notes": ["Where the asymmetry is near 1, Vzz's sign and axis say little."]}, "run_times": {"this_property": ["r²SCAN+rVV10 single point with electric field gradients (9 atoms, 150 k-points): 43 s on 4 vCPUs (Intel Xeon)."]}}